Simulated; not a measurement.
{"formula": "SrCaBi", "space_group": "P4/nmm", "property": "optical response and colour of a metal", "method": {"name": "r²SCAN+rVV10", "program": "dft", "known_error": "In our tests on 21 metals, its reflectance near 633 nm missed the measured one by 4 percentage points in the median, but by 19 to 28 in copper, TiN and AuAl₂, and in an earlier test by 38 in VN."}, "notes": ["The spectrum is that of independent particles, without local fields or spin–orbit coupling. The free electrons' damping isn't calculated, but taken as 0.1 eV. The transitions between bands are smeared by 0.1 eV, and their lifetimes, which would smooth peaks and dips, are left out.", "A reflectance is a flat surface's at normal incidence, and the colour is that of its mirror reflection in daylight. They and ε are means over polarisations. The film is free-standing and has that mean ε, and the sunlight is AM1.5G. The sphere is far smaller than the wavelength, and a value for a range is a mean over photon energy. The dip is the lowest clear local minimum from 390 to 750 nm, and its place is only rough.", "These are the figures of the magnetic order that is given, and can change much with that order. The plasma energy and colour can be far off if the moments are false.", "The lowest plasmon is taken as the first energy at which ε₁ rises through zero with an ε₂ under 2, or under 5 if that zero is sharp. The strongest peak of energy loss can lie far higher. Over 8 eV ε₁ often grazes zero, so the plasmon can be many eV wide, and another zero could have counted. Its energy hasn't been tested against measurement."], "caution": "The crystal's structure or ground state is in some doubt; see the notes after the results.", "values": {"unscreened_plasma_energy_of_free_electrons_eV": 1.35, "least_unscreened_plasma_energy_over_polarisations_eV": 1.14, "polarisation_of_plasmon_and_onset": "along c", "lowest_plasmon_eV": 11.32, "interband_onset_eV": 0.65, "reflectance_percent": {"450 nm": 41, "550 nm": 30, "633 nm": 33, "650 nm": 32}, "permittivity_at_633_nm": {"ε1": 10, "ε2": 6.7}, "dip_in_reflectance": {"wavelength_nm": 550, "reflectance_percent": 30}, "interband_ε2": {"0.5 eV": 0.57, "0.75 eV": 2.8, "1 eV": 7.0, "1.25 eV": 6.6, "1.5 eV": 5.5, "2 eV": 7.1, "3 eV": 16, "5 eV": 4.8}, "colour_CIELAB": {"L*": 63, "a*": 6, "b*": -10, "C*": 12}, "sunlight_absorbed_by_an_opaque_piece_percent": 66, "daylight_through_a_10_nm_film_percent": 48, "width_of_hyperbolic_range_eV": 0.02, "absorption_of_a_small_sphere_in_water_um2_per_um3": {"400 to 700 nm": 8.4, "700 to 1350 nm": 4.1}, "mean_interband_ε2_from_800_to_2500_nm": 4.9}, "structure": {"origin_choice": 2, "cell": {"a": 4.879, "c": 8.927}, "sites": [["Sr", "2c", 0.25, 0.25, 0.3514], ["Ca", "2a", 0.75, 0.25, 0], ["Bi", "2c", 0.25, 0.25, 0.7398]], "relaxed_in": "r²SCAN+rVV10", "starting_structure": "a calculated one from the Alexandria database"}, "ground_state": {"method": "r²SCAN+rVV10", "program": "dft", "energy_above_hull_meV_per_atom": 66, "magnetic_order": "ferromagnetic", "kind_of_order_is_decided_in_this_method": false}, "notes_on_the_results": {"notes": ["The free electrons' plasma energy is 1.35 eV (1.1 across c and 1.7 along c). The plasmon is given for light polarised along c, where the crystal conducts best. That polarisation's ε₁ first rises through zero at 0.45 eV, but with an ε₂ of 3.6 that is too damped to count as a plasmon. With such a loss a zero counts only if its width is under a fifth of its energy, and this one's width is 0.11 eV, which depends on the assumed damping. The lowest zero that is sharp, or has little loss, is the plasmon at 11.32 eV.", "Up to 8 eV, the mean ε₂ of the transitions between bands has local peaks of 7.5 at 1.1 eV and 16 at 3.0 eV. For light polarised along c, the ε₂ of the transitions between bands first reaches 1 at 0.65 eV. A clear window, in which it stays under 1 just above the plasmon, is looked for only where the plasmon lies under 5 eV.", "Between 0.5 and 5 eV, a small sphere of it in water absorbs with its most prominent peak at 2.16 eV, where its cross-section for each volume is 8.5 μm² per μm³ and ε is 6.2 + 7.5i for the polarisation that absorbs most. By 5 eV that cross-section has risen further, to 84. The sphere's plasmon needs ε₁ near −3.5 and a small ε₂.", "From 3.10 eV to 3.71 eV, ε₁ is negative for one polarisation and positive for another, and that is the widest of several such stretches. But to count as hyperbolic it has to be larger in size than ε₂ in both, and no such range is 0.05 eV wide. Within that stretch it comes nearest at 3.36 eV, where ε is 2.1 + 14i across c and −1.7 + 11i along c.", "The remaining notes are on the crystal's structure and ground state.", "The crystal lies 66 meV per atom above another structure of this formula, one from our own calculations in space group I4/mmm.", "The magnetic order is undecided, since the lowest states are too close to rank with confidence. DFT often gives a metal weak moments that the real one lacks, so this one's may not be real."]}, "run_times": {"this_property": ["r²SCAN+rVV10 single point with independent-particle optics (6 atoms, 392 k-points, 196-point k-mesh for the optics, 115 bands, k·p interpolation between the k-points, spin-polarised): 2.0 min on 4 vCPUs (Intel Xeon)."]}}